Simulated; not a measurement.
{"formula": "ZrSi2", "space_group": "Cmmm", "property": "plasma frequency and Fermi velocity", "method": {"name": "r²SCAN", "program": "The DFT code and BoltzTraP2 26.3.1", "known_error": "In our tests on 28 metals, its plasma frequencies missed the measured ones by 13% in the median and were mostly too high, most of all in the magnets Fe and FeSn, at 1.7 and 2.6 times the measured."}, "notes": ["BoltzTraP2 interpolated the bands from 908 irreducible k-points. The sums over the Fermi surface are at 300 K, without spin–orbit coupling. The plasma frequency is Drude's, unscreened. All electrons are taken to have one mean free path λ, which isn't calculated. Correlations that make electrons heavier are left out."], "structure": {"cell": {"a": 3.641, "b": 15.275, "c": 3.66}, "sites": [["Zr", "4i", 0, 0.3546, 0], ["Si", "2a", 0, 0, 0], ["Si", "2c", 0.5, 0, 0.5], ["Si", "4j", 0, 0.1994, 0.5]], "relaxed_in": "r²SCAN", "starting_structure": "a calculated one from the Alexandria database"}, "values": {"plasma_frequency_eV": 3.7, "rms_fermi_velocity_1e5_m_per_s": 5.63, "resistivity_times_mean_free_path_1e-16_ohm_m2": 22.1, "lowest_plasma_frequency_eV": 2.77, "highest_plasma_frequency_eV": 4.27, "resistivity_times_mean_free_path_along_best_axis_1e-16_ohm_m2": 17.6, "resistivity_times_mean_free_path_along_worst_axis_1e-16_ohm_m2": 33.7}, "ground_state": {"method": "r²SCAN", "program": "dft", "energy_above_hull_meV_per_atom": 102, "magnetic_order": "none"}, "notes_on_the_results": {"notes": ["The plasma frequency is 4.27 eV along a, 3.89 along c and 2.77 along b, with a root mean square of 3.70. On their own k-mesh, these sums have 0.28 states per eV and atom at the Fermi level.", "The resistivity times λ is 17.6 × 10⁻¹⁶ Ω m² along a, 20.4 along c and 33.7 along b, with a harmonic mean of 22.1.", "The remaining notes are on the crystal's structure and ground state.", "The crystal lies 102 meV per atom above another structure of this formula, a measured one (COD 1532424) in space group Cmcm."]}, "run_times": {"this_property": ["r²SCAN single point with band energies (6 atoms, 540 k-points, bands at 144 k-points): 14 s on 4 vCPUs (AMD EPYC).", "r²SCAN single point with band energies, 4 runs (6 atoms, 540 k-points): from 7 s (bands at 320 k-points) to 12 s (bands at 908 k-points) on 16 vCPUs (AMD EPYC), summing to 36 s.", "BoltzTraP2, band interpolation and Boltzmann transport, 3 runs (6 atoms, 3 bands): from 5 s (144 irreducible k-points) to 8 s (908 irreducible k-points) on 4 vCPUs (AMD EPYC), summing to 18 s.", "Together these used 12 vCPU-minutes."]}}